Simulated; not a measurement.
{"formula": "BaAu2SiTe4", "space_group": "I222", "property": "surface energy and band edges", "of": {"face": "(0 1 1)", "terminations": ["half a plane of Ba, with Te at 0.92 Å beneath it as cut", "half a plane of Ba, with Te at 0.92 Å beneath it as cut"]}, "method": {"name": "r²SCAN+rVV10 on a slab, with HSE06 for the band edges that are marked so", "program": "dft", "known_error": "In our tests on ten faces, ionisation energies were on average 0.4 eV off in HSE06 and 0.8 in r²SCAN, and up to 1.1 and 1.7 too low (MgO), and seven faces' affinities 0.3 and 0.4 eV off on average, and up to 0.9 and 1.2; the surface energy is untested."}, "notes": ["The cut leaves half of one plane on each side, and a face that ends in a whole plane can have very different values.", "The slab's two sides end in the same planes, but their atoms may lie differently, so its energy and stress are their means, and any pair of numbers has one for each.", "The slab is bare and stoichiometric. A learned potential (PET-OMat) chose its cut and starting positions, from which r²SCAN+rVV10 relaxed it, with its middle held. A reconstruction may have been missed.", "The remaining notes are on the crystal's structure and ground state.", "The ground state's two gaps alone don't show whether spin–orbit coupling has inverted the bands.", "Without spin–orbit coupling, a narrow gap in r²SCAN+rVV10 of a compound of Sb, Te, Hg or Tl can be too wide as well as too narrow."], "caution": "Some of these results are doubtful; see the notes after them.", "structure": {"cell": {"a": 7.174, "b": 8.279, "c": 8.738}, "sites": [["Ba", "2a", 0, 0, 0], ["Au", "4j", 0, 0.5, 0.1676], ["Si", "2c", 0, 0, 0.5], ["Te", "8k", 0.201, 0.1814, 0.6653]], "relaxed_in": "r²SCAN+rVV10", "starting_structure": "a calculated one from the Open Quantum Materials Database", "slab": {"atoms": 64, "thickness_A": 24.0, "surface_cell": {"a": 7.01, "b": 12.33, "gamma": 91.6}}}, "values": {"mean_surface_energy_J_per_m2": 0.42, "ionisation_energy_eV": [3.55, 3.64], "electron_affinity_eV": [3.31, 3.4], "ionisation_energy_hse06_eV": [3.64, 3.74], "electron_affinity_hse06_eV": [3.11, 3.21], "mean_tensile_surface_stress_averaged_over_directions_N_per_m": 0.2, "outer_atoms_move_out_from_slab_middle_A": [{"Ba": -0.74}, {"Ba": -0.87}]}, "ground_state": {"method": "r²SCAN+rVV10", "program": "dft", "energy_above_hull_meV_per_atom": 39, "magnetic_order": "none"}, "notes_on_the_results": {"notes": ["Relaxing moves Ba atoms by up to 1.1 Å, so the values are of a face that has rearranged, and may no longer end as it was cut.", "The cut breaks 9.3 Ba–Te (3.59 to 3.69 Å) bonds per nm², besides 4.6 Au–Te (3.34 Å) contacts, for the two new faces together.", "The values leave out spin–orbit coupling, which takes the crystal's gap from 0.24 to 0.22 eV, and can move both band edges. If it inverts the bands, the real face may have states that cross the gap."]}, "run_times": {"this_property": ["The learned potential PET-OMat, first guess at the structure, which DFT may not use (8 atoms): 8 s on 4 vCPUs (Intel Xeon).", "The learned potential PET-OMat, screening and relaxations of candidate slabs, 3 runs (at most 128 atoms): from 29 s (1 face) to 5.6 min (12 faces) on 16 vCPUs (AMD EPYC), summing to 7.4 min.", "r²SCAN+rVV10 relaxation in a fixed cell, 7 runs (cell with vacuum): from 29 s (24 atoms, 12 k-points, 4 steps) to 3.1 min (64 atoms, 8 k-points, 7 steps) on 16 vCPUs (AMD EPYC), summing to 8.2 min.", "r²SCAN+rVV10 single point, 13 runs: from 16 s (24 atoms, 16 k-points, cell with vacuum) to 1.8 min (64 atoms, 12 k-points, cell with vacuum) on 16 vCPUs (AMD EPYC), summing to 11 min.", "r²SCAN+rVV10 single point, 5 runs: from 14 s (8 atoms, 128 k-points) to 34 s (24 atoms, 6 k-points, cell with vacuum) on 4 vCPUs (AMD EPYC), summing to 2.0 min.", "r²SCAN+rVV10 single point with band energies, 3 runs (cell with vacuum): from 65 s (40 atoms, 16 k-points, bands at 16 k-points) to 3.4 min (64 atoms, 12 k-points, bands at 17 k-points) on 16 vCPUs (AMD EPYC), summing to 5.8 min.", "r²SCAN+rVV10 single point with band energies (8 atoms, 4×4×4 k-mesh, bands at 1 k-point): 12 s on 4 vCPUs (AMD EPYC).", "HSE06 single point (8 atoms, 4×4×4 k-mesh): 25 s on 16 vCPUs (AMD EPYC).", "HSE06 single point with band energies (8 atoms, 4×4×4 k-mesh, bands at 4 k-points): 59 s on 16 vCPUs (AMD EPYC).", "HSE06 single point, 3 runs (6 k-points, cell with vacuum): from 75 s (24 atoms) to 6.2 min (48 atoms) on 16 vCPUs (AMD EPYC), summing to 8.7 min.", "Together these used 11 vCPU-hours.", "These runs were for 4 cuts of its faces together."]}}